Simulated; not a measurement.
{"formula": "Cs2In2(Te4O10)(TeO3)2", "space_group": "P-1", "property": "the gap's shift by zero-point motion and by warming, and its slope", "method": {"name": "the gap with temperature, starting from the crystal as relaxed in r²SCAN", "program": "VASP 6.6.1; our DFT code; the learned potential PET-OMAD; the learned potential PET-MAD", "settings": {"functional": "r2SCAN"}, "run_in": "r²SCAN", "in_general": "Second-order perturbation theory (Allen, Heine and Cardona, non-adiabatic) shifts the ground state's band edges by PBEsol's or r²SCAN's harmonic phonons, corrected for long polar waves. Thermal expansion comes from a learned potential, which relaxes the crystal itself, and its effect from the ground state's method. Anharmonicity, spin–orbit coupling and excitons are omitted. PBE's zero-point shifts mostly lie within 25% of measured ones (Miglio and others, 2020), and slopes are usually too gentle. A run that names no functional takes r²SCAN where the tool allows that for the crystal, and otherwise PBEsol. In our tests on 15 crystals, r²SCAN's zero-point shifts were 40% over measured ones at the median. PBEsol's shifts are ABINIT's or Quantum ESPRESSO 7.5's, with our own pseudopotentials. r²SCAN's are VASP's, from displaced supercells. Our scripts join the sums and work out α, the expansion, supercells' force constants and, outside ABINIT, the longest waves."}, "caution": "Some of these results are doubtful; see the notes after them.", "structure": {"cell": {"a": 5.831, "b": 7.849, "c": 11.349, "alpha": 79.27, "beta": 89.44, "gamma": 70.03}, "sites": [["Cs", "2i", 0.1743, 0.6128, 0.3385], ["In", "1a", 0, 0, 0], ["In", "1f", 0.5, 0, 0.5], ["Te", "2i", 0.0721, 0.8276, 0.6524], ["Te", "2i", 0.2191, 0.5136, 0.9206], ["Te", "2i", 0.4856, 0.0227, 0.1655], ["O", "2i", 0.1108, 0.4708, 0.1016], ["O", "2i", 0.1683, 0.222, 0.4278], ["O", "2i", 0.1724, 0.7611, 0.9194], ["O", "2i", 0.2278, 0.5778, 0.7341], ["O", "2i", 0.2413, 0.127, 0.9025], ["O", "2i", 0.2761, 0.8928, 0.1477], ["O", "2i", 0.2884, 0.8168, 0.5296], ["O", "2i", 0.4076, 0.0775, 0.6733]], "relaxed_in": "r²SCAN", "starting_structure": "a measured one from the Crystallography Open Database"}, "values": {"zero-point_shift_of_the_gap_with_r²SCAN's_phonons_in_meV": null, "shift_of_the_gap_at_300_K_from_the_static_crystal's_with_r²SCAN's_phonons_in_meV": null, "change_of_the_gap_with_temperature_near_300_K_with_r²SCAN's_phonons_in_meV/K": null, "change_of_the_gap_with_temperature_near_300_K_at_a_fixed_lattice_with_r²SCAN's_phonons_in_meV/K": -1.553, "zero-point_shift_of_the_gap_at_a_fixed_lattice_with_r²SCAN's_phonons_in_meV": -646, "shift_of_the_gap_at_300_K_at_a_fixed_lattice_with_r²SCAN's_phonons_in_meV": -970, "band_gap_at_300_K_with_r²SCAN's_phonons_in_eV": null, "Fröhlich_coupling_α_of_the_more_strongly_coupled_carrier_with_r²SCAN's_phonons": 7.3}, "notes_on_the_results": {"notes": ["The gap with temperature, by the non-adiabatic theory of Allen, Heine and Cardona in VASP, with r²SCAN's electrons and harmonic phonons in the ground state's own cell. Relaxed again in this calculation, the atoms move by up to 0.01 Å. Between the ground state's band edges this calculation has a gap of 3.53 eV.", "At a fixed lattice, zero-point motion moves the valence edge (at a point near k = (0.22, 0.54, 0.47)) by +256 meV and the conduction edge (at a point near k = (0.5, 0.3, 0.33)) by −390, and so the gap by −646. At 300 K these are +408, −562 and −970 meV.", "For comparison, the long-range field of polar phonons alone would bind a hole by 240 meV (α = 6.3, with ⟨√m⟩² = 2.9 electron masses), and an electron by 284 meV (α = 7.3, with ⟨√m⟩² = 4.1 electron masses). That is Fröhlich's αħω, with ε∞ = 3.5, ε₀ = 9.4 and a mean polar phonon of 38 meV. The Born charges and ε∞ are by perturbation theory in our DFT code, with r²SCAN.", "The phonons' mean energy is 39 meV. The atoms' root mean square displacements along one axis at 0 and 300 K are, in pm: O 6.6 and 13.7; In 3.7 and 10.2; Te 3.8 and 10.8; Cs 5.1 and 16.4.", "The crystal distorts, or has imaginary modes at rest or under a slight strain, in the learned potential PET-OMAD, which relaxes the structure in place of DFT. The thermal expansion is left out, since in the learned potential PET-MAD, which relaxes the structure in place of DFT, the crystal's phonons, averaged over its pulls and pushes, have an imaginary mode of 25i cm⁻¹. It may be unstable, or turn so under a slight strain, but a potential can also invent such a mode.", "Without the expansion there are no totals. At a fixed lattice, the gap changes by −1.553 meV/K near 300 K.", "The phonons were calculated in one supercell, of 104 atoms and with one wave vector for its electrons, and interpolated to a mesh of 16×10×8, with a correction for longer polar waves. Halving that mesh moves the shifts at 0 and 300 K by 7 and 6 meV, and the slope by 0.00 meV/K. A hole couples so strongly that it may well trap itself, which this theory leaves out. An electron couples so strongly that it may well trap itself, which this theory leaves out. The sum's broadening, of 20 meV, makes the polar phonons' part of the slope a tenth or two too steep. The conduction edge's shift was taken 0.09 Å⁻¹ from it, at the nearest point that the sums' meshes hold, which makes it less sure. Spin–orbit coupling is left out, which with Te can change an edge and its shift."]}, "run_times": {"this_calculation": ["Our DFT code, r²SCAN single point (26 atoms, 24 k-points): 5 s on 16 vCPUs (AMD EPYC).", "Our DFT code, r²SCAN DFPT permittivity and Born charges with their ground state (26 atoms, 24 k-points, further k-points of its own for the field's response): 42 s on 16 vCPUs (Intel Xeon).", "The learned potential PET-OMAD, relaxation (26 atoms): 22 s on 16 vCPUs (AMD EPYC).", "The learned potential PET-MAD, relaxation, and quasi-harmonic phonons in supercells (26-atom unit cell): 7.0 min on 16 vCPUs (AMD EPYC).", "Our DFT code, r²SCAN single point with band energies (26 atoms, 24 k-points, bands at 1 k-point): 16 s on 16 vCPUs (Intel Xeon)."]}}